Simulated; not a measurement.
{"material": "amorphous Y₀.₅Zr₀.₅O₁.₅N₀.₁₇ on GaN", "family": "amorphous insulators on GaN and silicon carbide", "design": {"channel": "GaN", "host": "Zr", "guest": "Y", "share": 0.5, "nitrogen": 0.1}, "what": "one periodic stack of amorphous Y₀.₅Zr₀.₅O₁.₅N₀.₁₇ and GaN(0001), with two interfaces", "formula": "Ga120Y20Zr20H18N128O67", "method": "Quenched from the melt with the learned potential PET-MAD, and partly relaxed in r²SCAN with the channel's inner planes held. The barriers use this stack's line-up, HSE06 edges for the channel, and dielectric-dependent PBE0 edges for the vibrating glass. The channel is two mirrored halves, whose backs are capped with hydrogen and face each other across a gap.", "check_against_measurements": {"summary": "Barriers for holes were compared with 18 photoemission values from three groups, mostly of simple oxides on GaN. A change of insulator within one group's values was 0.63 eV off, against 1.03 eV for predicting no change, but among the metal oxides alone it was hardly better than predicting no change. Barriers for electrons failed the same check (1.6 eV off, no better than no change), and oxynitrides, the interface's own dipole and the other properties are unchecked.", "properties": {"barrier for holes": {"bar": "missed, with an error in a change of 0.63 eV, where 0.5 was allowed and predicting no change gives 1.03", "least_change_taken_as_resolved": "0.65 eV"}}, "failed": {"barrier for electrons": "an error in a change of 1.63 eV, against a bar of 0.50 and 1.60 for predicting no change"}}, "known_limit": "Against 12 measured cases on GaN and SiC, ten of this method's conduction edges were within about 0.8 eV, as often high as low. MgO's was about 3 eV too low, and that of an oxide of Al and Ti 1.5 eV too high. So a change in the barrier for electrons between insulators was no better than predicting none.", "caveats": ["By our own rule, a cell is partly crystallised if its cations' strongest Bragg peak is over half a perfect crystal's. Glassy ones have 0.15 to 0.4 of it, and some lie between.", "The hybrid's gaps of these glasses can miss those of real films by about 2 eV either way. Silica's is 9.9 eV against a measured 8.9 (Afanas'ev and Stesmans, 2000), and MgO's barriers on GaN are 2.3 eV for holes and 0.1 for electrons, against a measured 1.2 and 2.8 (Supardan and colleagues, 2019)."], "against_photoemission": "This very pair wasn't compared. In the check's ZrO₂ on GaN, the insulator's conduction edge over the channel's valence edge is 0.32 eV below one group's measured value, and the barrier for holes is 0.75 eV above one group's measured value. Nitrogen moves the valence edge, and this design may miss by another amount.", "quench_ps": 13.8, "partly_crystallised": false, "strongest_bragg_peak_of_the_cations": 0.35, "barriers_ev": {"electrons": 0.884, "holes": 0.893}, "r2scan_gap_at_one_k_point_ev": 2.328, "largest_force_left_ev_angstrom": 0.061, "structure_from_learned_potential": {"lattice_angstrom": [[9.567, 5.524, 0.0], [-9.567, 5.524, 0.0], [0.0, 0.0, 45.329]], "sites_fractional": [["Ga", 0.9871, 0.4972, 0.6184], ["Ga", 0.1627, 0.8347, 0.6182], ["Ga", 0.0003, 0.0015, 0.6165], ["Ga", 0.1618, 0.3361, 0.6186], ["Ga", 0.3168, 0.6612, 0.621], ["Ga", 0.3272, 0.1714, 0.6212], ["Ga", 0.492, 0.5023, 0.621], ["Ga", 0.6461, 0.8245, 0.6164], ["Ga", 0.5005, 0.0047, 0.6182], ["Ga", 0.6595, 0.3415, 0.6192], ["Ga", 0.8263, 0.676, 0.6215], ["Ga", 0.8322, 0.1637, 0.6188], ["N", 0.1558, 0.6646, 0.6051], ["N", 0.331, 0.0053, 0.6057], ["N", 0.1642, 0.1711, 0.6044], ["N", 0.327, 0.5019, 0.6052], ["N", 0.4826, 0.8306, 0.6043], ["N", 0.4911, 0.3353, 0.6054], ["N", 0.658, 0.6639, 0.6047], ["N", 0.8247, 0.9928, 0.6051], ["N", 0.668, 0.1738, 0.6055], ["N", 0.8259, 0.5078, 0.6055], ["N", 0.9968, 0.8339, 0.6044], ["N", 0.9944, 0.3325, 0.6045], ["Ga", 0.1659, 0.6663, 0.562], ["Ga", 0.333, 0.0012, 0.5622], ["Ga", 0.1674, 0.1678, 0.5615], ["Ga", 0.3333, 0.5008, 0.5622], ["Ga", 0.4968, 0.8326, 0.5615], ["Ga", 0.4984, 0.3337, 0.5623], ["Ga", 0.6659, 0.6653, 0.5619], ["Ga", 0.8322, 0.999, 0.5616], ["Ga", 0.6673, 0.1681, 0.562], ["Ga", 0.8323, 0.5015, 0.5623], ["Ga", 0.9992, 0.8323, 0.5616], ["Ga", 0.9996, 0.3332, 0.5616], ["N", 0.0, 0.5, 0.5476], ["N", 0.1667, 0.8333, 0.5476], ["N", 0.0, 0.0, 0.5476], ["N", 0.1667, 0.3333, 0.5476], ["N", 0.3333, 0.6667, 0.5476], ["N", 0.3333, 0.1667, 0.5476], ["N", 0.5, 0.5, 0.5476], ["N", 0.6667, 0.8333, 0.5476], ["N", 0.5, 0.0, 0.5476], ["N", 0.6667, 0.3333, 0.5476], ["N", 0.8333, 0.6667, 0.5476], ["N", 0.8333, 0.1667, 0.5476], ["Ga", 0.0, 0.5, 0.5044], ["Ga", 0.1667, 0.8333, 0.5044], ["Ga", 0.0, 0.0, 0.5044], ["Ga", 0.1667, 0.3333, 0.5044], ["Ga", 0.3333, 0.6667, 0.5044], ["Ga", 0.3333, 0.1667, 0.5044], ["Ga", 0.5, 0.5, 0.5044], ["Ga", 0.6667, 0.8333, 0.5044], ["Ga", 0.5, 0.0, 0.5044], ["Ga", 0.6667, 0.3333, 0.5044], ["Ga", 0.8333, 0.6667, 0.5044], ["Ga", 0.8333, 0.1667, 0.5044], ["N", 0.1667, 0.6667, 0.4903], ["N", 0.3333, 1.0, 0.4903], ["N", 0.1667, 0.1667, 0.4903], ["N", 0.3333, 0.5, 0.4903], ["N", 0.5, 0.8333, 0.4903], ["N", 0.5, 0.3333, 0.4903], ["N", 0.6667, 0.6667, 0.4903], ["N", 0.8333, 1.0, 0.4903], ["N", 0.6667, 0.1667, 0.4903], ["N", 0.8333, 0.5, 0.4903], ["N", 0.0, 0.8333, 0.4903], ["N", 1.0, 0.3333, 0.4903], ["Ga", 0.1667, 0.6667, 0.4471], ["Ga", 0.3333, 1.0, 0.4471], ["Ga", 0.1667, 0.1667, 0.4471], ["Ga", 0.3333, 0.5, 0.4471], ["Ga", 0.5, 0.8333, 0.4471], ["Ga", 0.5, 0.3333, 0.4471], ["Ga", 0.6667, 0.6667, 0.4471], ["Ga", 0.8333, 1.0, 0.4471], ["Ga", 0.6667, 0.1667, 0.4471], ["Ga", 0.8333, 0.5, 0.4471], ["Ga", 0.0, 0.8333, 0.4471], ["Ga", 1.0, 0.3333, 0.4471], ["N", 0.0, 0.5, 0.433], ["N", 0.1667, 0.8333, 0.433], ["N", 0.0, 0.0, 0.433], ["N", 0.1667, 0.3333, 0.433], ["N", 0.3333, 0.6667, 0.433], ["N", 0.3333, 0.1667, 0.433], ["N", 0.5, 0.5, 0.433], ["N", 0.6667, 0.8333, 0.433], ["N", 0.5, 0.0, 0.433], ["N", 0.6667, 0.3333, 0.433], ["N", 0.8333, 0.6667, 0.433], ["N", 0.8333, 0.1667, 0.433], ["Ga", 0.0, 0.5, 0.3898], ["Ga", 0.1667, 0.8333, 0.3898], ["Ga", 0.0, 0.0, 0.3898], ["Ga", 0.1667, 0.3333, 0.3898], ["Ga", 0.3333, 0.6667, 0.3898], ["Ga", 0.3333, 0.1667, 0.3898], ["Ga", 0.5, 0.5, 0.3898], ["Ga", 0.6667, 0.8333, 0.3898], ["Ga", 0.5, 0.0, 0.3898], ["Ga", 0.6667, 0.3333, 0.3898], ["Ga", 0.8333, 0.6667, 0.3898], ["Ga", 0.8333, 0.1667, 0.3898], ["N", 0.1667, 0.6667, 0.3757], ["N", 0.3333, 1.0, 0.3757], ["N", 0.1667, 0.1667, 0.3757], ["N", 0.3333, 0.5, 0.3757], ["N", 0.5, 0.8333, 0.3757], ["N", 0.5, 0.3333, 0.3757], ["N", 0.6667, 0.6667, 0.3757], ["N", 0.8333, 1.0, 0.3757], ["N", 0.6667, 0.1667, 0.3757], ["N", 0.8333, 0.5, 0.3757], ["N", 0.0, 0.8333, 0.3757], ["N", 1.0, 0.3333, 0.3757], ["H", 0.3333, 1.0, 0.3532], ["H", 0.1667, 0.1667, 0.3532], ["H", 0.3333, 0.5, 0.3532], ["H", 0.5, 0.8333, 0.3532], ["H", 0.6667, 0.6667, 0.3532], ["H", 0.6667, 0.1667, 0.3532], ["H", 0.8333, 0.5, 0.3532], ["H", 0.0, 0.8333, 0.3532], ["H", 1.0, 0.3333, 0.3532], ["Ga", 0.0069, 0.4979, 0.0048], ["Ga", 0.1729, 0.8323, 0.0025], ["Ga", 0.0117, 0.0068, 0.9998], ["Ga", 0.1753, 0.3341, 0.9998], ["Ga", 0.3419, 0.667, 0.0004], ["Ga", 0.3416, 0.167, 0.0], ["Ga", 0.5128, 0.5055, 0.9995], ["Ga", 0.678, 0.8381, 0.9984], ["Ga", 0.5095, 0.0004, 0.9984], ["Ga", 0.6804, 0.3366, 0.9989], ["Ga", 0.843, 0.6716, 0.0013], ["Ga", 0.8462, 0.1703, 0.9974], ["N", 0.176, 0.6674, 0.0155], ["N", 0.3423, 0.0005, 0.0137], ["N", 0.1775, 0.1694, 0.0146], ["N", 0.3428, 0.501, 0.0135], ["N", 0.5084, 0.8345, 0.0133], ["N", 0.5107, 0.336, 0.0126], ["N", 0.6744, 0.6713, 0.0142], ["N", 0.8422, 0.0035, 0.0133], ["N", 0.6762, 0.1676, 0.0126], ["N", 0.8408, 0.5035, 0.0152], ["N", 0.0095, 0.8392, 0.0145], ["N", 0.0082, 0.3302, 0.0153], ["Ga", 0.1685, 0.6671, 0.0582], ["Ga", 0.3353, 0.0007, 0.0571], ["Ga", 0.1679, 0.1669, 0.0573], ["Ga", 0.3343, 0.4998, 0.0569], ["Ga", 0.5014, 0.8339, 0.0567], ["Ga", 0.5016, 0.334, 0.0566], ["Ga", 0.6673, 0.6677, 0.0571], ["Ga", 0.8343, 0.0006, 0.0566], ["Ga", 0.6683, 0.1668, 0.0563], ["Ga", 0.8332, 0.5002, 0.0579], ["Ga", 0.0009, 0.8345, 0.0576], ["Ga", 0.0005, 0.3311, 0.0578], ["N", 0.0, 0.5, 0.0714], ["N", 0.1667, 0.8333, 0.0714], ["N", 0.0, 0.0, 0.0714], ["N", 0.1667, 0.3333, 0.0714], ["N", 0.3333, 0.6667, 0.0714], ["N", 0.3333, 0.1667, 0.0714], ["N", 0.5, 0.5, 0.0714], ["N", 0.6667, 0.8333, 0.0714], ["N", 0.5, 0.0, 0.0714], ["N", 0.6667, 0.3333, 0.0714], ["N", 0.8333, 0.6667, 0.0714], ["N", 0.8333, 0.1667, 0.0714], ["Ga", 0.0, 0.5, 0.1146], ["Ga", 0.1667, 0.8333, 0.1146], ["Ga", 0.0, 0.0, 0.1146], ["Ga", 0.1667, 0.3333, 0.1146], ["Ga", 0.3333, 0.6667, 0.1146], ["Ga", 0.3333, 0.1667, 0.1146], ["Ga", 0.5, 0.5, 0.1146], ["Ga", 0.6667, 0.8333, 0.1146], ["Ga", 0.5, 0.0, 0.1146], ["Ga", 0.6667, 0.3333, 0.1146], ["Ga", 0.8333, 0.6667, 0.1146], ["Ga", 0.8333, 0.1667, 0.1146], ["N", 0.1667, 0.6667, 0.1287], ["N", 0.3333, 1.0, 0.1287], ["N", 0.1667, 0.1667, 0.1287], ["N", 0.3333, 0.5, 0.1287], ["N", 0.5, 0.8333, 0.1287], ["N", 0.5, 0.3333, 0.1287], ["N", 0.6667, 0.6667, 0.1287], ["N", 0.8333, 1.0, 0.1287], ["N", 0.6667, 0.1667, 0.1287], ["N", 0.8333, 0.5, 0.1287], ["N", 0.0, 0.8333, 0.1287], ["N", 1.0, 0.3333, 0.1287], ["Ga", 0.1667, 0.6667, 0.1719], ["Ga", 0.3333, 1.0, 0.1719], ["Ga", 0.1667, 0.1667, 0.1719], ["Ga", 0.3333, 0.5, 0.1719], ["Ga", 0.5, 0.8333, 0.1719], ["Ga", 0.5, 0.3333, 0.1719], ["Ga", 0.6667, 0.6667, 0.1719], ["Ga", 0.8333, 1.0, 0.1719], ["Ga", 0.6667, 0.1667, 0.1719], ["Ga", 0.8333, 0.5, 0.1719], ["Ga", 0.0, 0.8333, 0.1719], ["Ga", 1.0, 0.3333, 0.1719], ["N", 0.0, 0.5, 0.186], ["N", 0.1667, 0.8333, 0.186], ["N", 0.0, 0.0, 0.186], ["N", 0.1667, 0.3333, 0.186], ["N", 0.3333, 0.6667, 0.186], ["N", 0.3333, 0.1667, 0.186], ["N", 0.5, 0.5, 0.186], ["N", 0.6667, 0.8333, 0.186], ["N", 0.5, 0.0, 0.186], ["N", 0.6667, 0.3333, 0.186], ["N", 0.8333, 0.6667, 0.186], ["N", 0.8333, 0.1667, 0.186], ["Ga", 0.0, 0.5, 0.2292], ["Ga", 0.1667, 0.8333, 0.2292], ["Ga", 0.0, 0.0, 0.2292], ["Ga", 0.1667, 0.3333, 0.2292], ["Ga", 0.3333, 0.6667, 0.2292], ["Ga", 0.3333, 0.1667, 0.2292], ["Ga", 0.5, 0.5, 0.2292], ["Ga", 0.6667, 0.8333, 0.2292], ["Ga", 0.5, 0.0, 0.2292], ["Ga", 0.6667, 0.3333, 0.2292], ["Ga", 0.8333, 0.6667, 0.2292], ["Ga", 0.8333, 0.1667, 0.2292], ["N", 0.1667, 0.6667, 0.2433], ["N", 0.3333, 1.0, 0.2433], ["N", 0.1667, 0.1667, 0.2433], ["N", 0.3333, 0.5, 0.2433], ["N", 0.5, 0.8333, 0.2433], ["N", 0.5, 0.3333, 0.2433], ["N", 0.6667, 0.6667, 0.2433], ["N", 0.8333, 1.0, 0.2433], ["N", 0.6667, 0.1667, 0.2433], ["N", 0.8333, 0.5, 0.2433], ["N", 0.0, 0.8333, 0.2433], ["N", 1.0, 0.3333, 0.2433], ["H", 0.3333, 1.0, 0.2658], ["H", 0.1667, 0.1667, 0.2658], ["H", 0.3333, 0.5, 0.2658], ["H", 0.5, 0.8333, 0.2658], ["H", 0.6667, 0.6667, 0.2658], ["H", 0.6667, 0.1667, 0.2658], ["H", 0.8333, 0.5, 0.2658], ["H", 0.0, 0.8333, 0.2658], ["H", 1.0, 0.3333, 0.2658], ["O", 0.4544, 0.2597, 0.8536], ["Zr", 0.6226, 0.257, 0.8734], ["Y", 0.8011, 0.9293, 0.6755], ["O", 0.7111, 0.69, 0.9039], ["Zr", 0.119, 0.8961, 0.8126], ["O", 0.2215, 0.8696, 0.7752], ["O", 0.7306, 0.3653, 0.9589], ["O", 0.1463, 0.3291, 0.6607], ["O", 0.4139, 0.8193, 0.7265], ["O", 0.2497, 0.7452, 0.9019], ["O", 0.0592, 0.3763, 0.9078], ["O", 0.4877, 0.1587, 0.7099], ["O", 0.7415, 0.5276, 0.7846], ["O", 0.9575, 0.5726, 0.9159], ["O", 0.2345, 0.5572, 0.7202], ["Zr", 0.2067, 0.4233, 0.8711], ["O", 0.0496, 0.6517, 0.7186], ["N", 0.0458, 0.9742, 0.775], ["Y", 0.3653, 0.3353, 0.9338], ["O", 0.684, 0.8514, 0.9573], ["O", 0.0171, 0.0154, 0.6575], ["N", 0.698, 0.1115, 0.724], ["O", 0.2622, 0.2207, 0.725], ["Zr", 0.0335, 0.1859, 0.9303], ["Y", 0.4992, 0.3641, 0.6908], ["O", 0.4758, 0.5213, 0.7219], ["N", 0.822, 0.0439, 0.7701], ["Zr", 0.6069, 0.9237, 0.7437], ["Y", 0.25, 0.0814, 0.8718], ["Y", 0.0541, 0.7075, 0.8748], ["O", 0.4385, 0.4602, 0.7805], ["O", 0.012, 0.6094, 0.8283], ["Y", 0.4075, 0.8588, 0.8662], ["O", 0.898, 0.3854, 0.7143], ["O", 0.1049, 0.9025, 0.9026], ["Zr", 0.1607, 0.6482, 0.94], ["O", 0.3471, 0.1591, 0.959], ["Y", 0.2618, 0.4118, 0.7468], ["O", 0.4316, 0.0514, 0.8908], ["Zr", 0.2192, 0.7174, 0.7469], ["O", 0.3355, 0.66, 0.9585], ["Y", 0.5389, 0.4894, 0.8711], ["O", 0.1751, 0.8115, 0.9611], ["O", 0.0263, 0.0307, 0.9588], ["Zr", 0.8982, 0.2328, 0.7451], ["Y", 0.4663, 0.6373, 0.812], ["O", 0.0271, 0.4878, 0.9648], ["Zr", 0.093, 0.4589, 0.6858], ["O", 0.0611, 0.279, 0.7144], ["Zr", 0.5896, 0.2003, 0.7497], ["O", 0.8498, 0.6903, 0.9614], ["O", 0.4771, 0.5082, 0.6615], ["Zr", 0.8669, 0.8932, 0.7509], ["O", 0.0665, 0.3424, 0.8365], ["O", 0.1754, 0.8477, 0.6594], ["O", 0.5315, 0.519, 0.9575], ["O", 0.6519, 0.4081, 0.7323], ["Y", 0.6863, 0.0228, 0.9285], ["O", 0.4094, 0.1736, 0.7711], ["O", 0.1974, 0.2304, 0.8971], ["O", 0.6432, 0.7508, 0.7717], ["Zr", 0.1101, 0.5147, 0.81], ["Y", 0.7225, 0.5237, 0.931], ["O", 0.6313, 0.1407, 0.8395], ["Y", 0.4558, 0.6675, 0.6889], ["O", 0.9468, 0.8018, 0.8416], ["O", 0.2861, 0.6207, 0.7824], ["O", 0.644, 0.3507, 0.6598], ["O", 0.5166, 0.0304, 0.6591], ["Y", 0.7232, 0.2291, 0.6808], ["O", 0.8348, 0.6922, 0.7372], ["Zr", 0.225, 0.0442, 0.7496], ["O", 0.7905, 0.3128, 0.7677], ["Y", 0.5163, 0.6877, 0.9304], ["O", 0.6026, 0.8088, 0.6562], ["N", 0.1866, 0.098, 0.8255], ["O", 0.8296, 0.1352, 0.6595], ["O", 0.3541, 0.4313, 0.8405], ["Zr", 0.8832, 0.3592, 0.9326], ["Y", 0.7457, 0.8509, 0.8644], ["Zr", 0.873, 0.5174, 0.745], ["O", 0.5732, 0.8523, 0.8945], ["O", 0.5087, 0.9939, 0.9571], ["Y", 0.9178, 0.8566, 0.9297], ["O", 0.0744, 0.3268, 0.7771], ["Y", 0.3898, 0.2803, 0.8112], ["O", 0.5415, 0.3499, 0.9081], ["Zr", 0.1368, 0.17, 0.6859], ["O", 0.9557, 0.4606, 0.6583], ["O", 0.9831, 0.9782, 0.7129], ["Zr", 0.7995, 0.5963, 0.8271], ["Zr", 0.3497, 0.0155, 0.6792], ["O", 0.0363, 0.5671, 0.7717], ["O", 0.2169, 0.9266, 0.7159], ["O", 0.7353, 0.2207, 0.9045], ["Zr", 0.6757, 0.0348, 0.812], ["O", 0.8795, 0.0131, 0.9063], ["N", 0.6505, 0.6521, 0.8373], ["Zr", 0.6193, 0.569, 0.7548], ["O", 0.5543, 0.0251, 0.7764], ["O", 0.8344, 0.7308, 0.6607], ["Y", 0.0033, 0.7885, 0.6911], ["O", 0.233, 0.884, 0.8473], ["O", 0.5462, 0.8521, 0.8303], ["Y", 0.0174, 0.1426, 0.8073], ["O", 0.6878, 0.8351, 0.7162], ["N", 0.3131, 0.1715, 0.6646], ["O", 0.27, 0.6197, 0.6615], ["N", 0.8737, 0.1907, 0.955], ["O", 0.1891, 0.3207, 0.9593], ["N", 0.7429, 0.4656, 0.8622], ["Y", 0.3339, 0.9885, 0.9343], ["O", 0.3828, 0.5128, 0.9], ["O", 0.8342, 0.0306, 0.834], ["O", 0.257, 0.6092, 0.8474]]}, "structure_after_r2scan": {"lattice_angstrom": [[9.567, 5.524, 0.0], [-9.567, 5.524, 0.0], [0.0, 0.0, 45.329]], "sites_fractional": [["Ga", 0.9873, 0.4963, 0.6185], ["Ga", 0.1612, 0.8323, 0.6181], ["Ga", 0.9988, 0.9999, 0.6164], ["Ga", 0.1609, 0.3341, 0.6189], ["Ga", 0.3159, 0.6588, 0.6212], ["Ga", 0.3258, 0.1687, 0.6215], ["Ga", 0.4913, 0.4997, 0.6209], ["Ga", 0.6447, 0.8219, 0.6164], ["Ga", 0.4983, 0.0018, 0.618], ["Ga", 0.6592, 0.3389, 0.6195], ["Ga", 0.8257, 0.6737, 0.6211], ["Ga", 0.8308, 0.1611, 0.6189], ["N", 0.1558, 0.6631, 0.605], ["N", 0.3294, 0.0031, 0.6056], ["N", 0.1634, 0.1697, 0.6045], ["N", 0.3263, 0.5, 0.6053], ["N", 0.4817, 0.8284, 0.6043], ["N", 0.4906, 0.3328, 0.6056], ["N", 0.6572, 0.6619, 0.6046], ["N", 0.8233, 0.9906, 0.6049], ["N", 0.6666, 0.1712, 0.6056], ["N", 0.8251, 0.5054, 0.6056], ["N", 0.996, 0.8325, 0.6042], ["N", 0.9936, 0.3307, 0.6047], ["Ga", 0.166, 0.6662, 0.562], ["Ga", 0.3328, 0.0012, 0.5622], ["Ga", 0.1676, 0.1679, 0.5616], ["Ga", 0.3331, 0.5004, 0.5623], ["Ga", 0.4965, 0.8322, 0.5615], ["Ga", 0.4983, 0.3334, 0.5625], ["Ga", 0.6657, 0.665, 0.5619], ["Ga", 0.832, 0.9988, 0.5616], ["Ga", 0.6672, 0.168, 0.5621], ["Ga", 0.8321, 0.5013, 0.5623], ["Ga", 0.9991, 0.8322, 0.5615], ["Ga", 0.9996, 0.3331, 0.5618], ["N", 0.0, 0.5, 0.5476], ["N", 0.1667, 0.8333, 0.5476], ["N", 0.0, 0.0, 0.5476], ["N", 0.1667, 0.3333, 0.5476], ["N", 0.3333, 0.6667, 0.5476], ["N", 0.3333, 0.1667, 0.5476], ["N", 0.5, 0.5, 0.5476], ["N", 0.6667, 0.8333, 0.5476], ["N", 0.5, 0.0, 0.5476], ["N", 0.6667, 0.3333, 0.5476], ["N", 0.8333, 0.6667, 0.5476], ["N", 0.8333, 0.1667, 0.5476], ["Ga", 0.0, 0.5, 0.5044], ["Ga", 0.1667, 0.8333, 0.5044], ["Ga", 0.0, 0.0, 0.5044], ["Ga", 0.1667, 0.3333, 0.5044], ["Ga", 0.3333, 0.6667, 0.5044], ["Ga", 0.3333, 0.1667, 0.5044], ["Ga", 0.5, 0.5, 0.5044], ["Ga", 0.6667, 0.8333, 0.5044], ["Ga", 0.5, 0.0, 0.5044], ["Ga", 0.6667, 0.3333, 0.5044], ["Ga", 0.8333, 0.6667, 0.5044], ["Ga", 0.8333, 0.1667, 0.5044], ["N", 0.1667, 0.6667, 0.4903], ["N", 0.3333, 1.0, 0.4903], ["N", 0.1667, 0.1667, 0.4903], ["N", 0.3333, 0.5, 0.4903], ["N", 0.5, 0.8333, 0.4903], ["N", 0.5, 0.3333, 0.4903], ["N", 0.6667, 0.6667, 0.4903], ["N", 0.8333, 1.0, 0.4903], ["N", 0.6667, 0.1667, 0.4903], ["N", 0.8333, 0.5, 0.4903], ["N", 0.0, 0.8333, 0.4903], ["N", 1.0, 0.3333, 0.4903], ["Ga", 0.1667, 0.6667, 0.4471], ["Ga", 0.3333, 1.0, 0.4471], ["Ga", 0.1667, 0.1667, 0.4471], ["Ga", 0.3333, 0.5, 0.4471], ["Ga", 0.5, 0.8333, 0.4471], ["Ga", 0.5, 0.3333, 0.4471], ["Ga", 0.6667, 0.6667, 0.4471], ["Ga", 0.8333, 1.0, 0.4471], ["Ga", 0.6667, 0.1667, 0.4471], ["Ga", 0.8333, 0.5, 0.4471], ["Ga", 0.0, 0.8333, 0.4471], ["Ga", 1.0, 0.3333, 0.4471], ["N", 0.0, 0.5, 0.433], ["N", 0.1667, 0.8333, 0.433], ["N", 0.0, 0.0, 0.433], ["N", 0.1667, 0.3333, 0.433], ["N", 0.3333, 0.6667, 0.433], ["N", 0.3333, 0.1667, 0.433], ["N", 0.5, 0.5, 0.433], ["N", 0.6667, 0.8333, 0.433], ["N", 0.5, 0.0, 0.433], ["N", 0.6667, 0.3333, 0.433], ["N", 0.8333, 0.6667, 0.433], ["N", 0.8333, 0.1667, 0.433], ["Ga", 0.0, 0.5, 0.3898], ["Ga", 0.1667, 0.8333, 0.3898], ["Ga", 0.0, 0.0, 0.3898], ["Ga", 0.1667, 0.3333, 0.3898], ["Ga", 0.3333, 0.6667, 0.3898], ["Ga", 0.3333, 0.1667, 0.3898], ["Ga", 0.5, 0.5, 0.3898], ["Ga", 0.6667, 0.8333, 0.3898], ["Ga", 0.5, 0.0, 0.3898], ["Ga", 0.6667, 0.3333, 0.3898], ["Ga", 0.8333, 0.6667, 0.3898], ["Ga", 0.8333, 0.1667, 0.3898], ["N", 0.1667, 0.6667, 0.3757], ["N", 0.3333, 1.0, 0.3757], ["N", 0.1667, 0.1667, 0.3757], ["N", 0.3333, 0.5, 0.3757], ["N", 0.5, 0.8333, 0.3757], ["N", 0.5, 0.3333, 0.3757], ["N", 0.6667, 0.6667, 0.3757], ["N", 0.8333, 1.0, 0.3757], ["N", 0.6667, 0.1667, 0.3757], ["N", 0.8333, 0.5, 0.3757], ["N", 0.0, 0.8333, 0.3757], ["N", 1.0, 0.3333, 0.3757], ["H", 0.3333, 1.0, 0.3532], ["H", 0.1667, 0.1667, 0.3532], ["H", 0.3333, 0.5, 0.3532], ["H", 0.5, 0.8333, 0.3532], ["H", 0.6667, 0.6667, 0.3532], ["H", 0.6667, 0.1667, 0.3532], ["H", 0.8333, 0.5, 0.3532], ["H", 0.0, 0.8333, 0.3532], ["H", 1.0, 0.3333, 0.3532], ["Ga", 0.0057, 0.4976, 0.0042], ["Ga", 0.1708, 0.8322, 0.0024], ["Ga", 0.0094, 0.0061, 0.9997], ["Ga", 0.1732, 0.3336, 0.9995], ["Ga", 0.3402, 0.6672, 0.0], ["Ga", 0.3396, 0.1671, 0.0001], ["Ga", 0.5108, 0.5047, 0.9993], ["Ga", 0.6753, 0.8371, 0.9984], ["Ga", 0.5078, 0.0003, 0.9986], ["Ga", 0.6795, 0.3362, 0.9988], ["Ga", 0.8407, 0.6707, 0.0013], ["Ga", 0.8449, 0.17, 0.9972], ["N", 0.1744, 0.6674, 0.0153], ["N", 0.3406, 0.0003, 0.0137], ["N", 0.1753, 0.1691, 0.0146], ["N", 0.341, 0.5008, 0.0133], ["N", 0.5065, 0.8342, 0.0134], ["N", 0.5099, 0.3359, 0.0127], ["N", 0.6726, 0.6707, 0.0142], ["N", 0.8403, 0.0027, 0.0133], ["N", 0.6751, 0.1675, 0.0127], ["N", 0.8403, 0.5034, 0.0151], ["N", 0.0075, 0.8387, 0.0145], ["N", 0.007, 0.3304, 0.0151], ["Ga", 0.1683, 0.667, 0.058], ["Ga", 0.335, 0.0006, 0.0571], ["Ga", 0.1675, 0.1669, 0.0572], ["Ga", 0.3341, 0.4998, 0.0568], ["Ga", 0.5012, 0.8337, 0.0567], ["Ga", 0.5017, 0.334, 0.0565], ["Ga", 0.6669, 0.6676, 0.0571], ["Ga", 0.834, 0.0006, 0.0565], ["Ga", 0.6682, 0.1668, 0.0563], ["Ga", 0.8333, 0.5002, 0.0578], ["Ga", 0.0007, 0.8346, 0.0575], ["Ga", 0.0004, 0.3312, 0.0576], ["N", 0.0, 0.5, 0.0714], ["N", 0.1667, 0.8333, 0.0714], ["N", 0.0, 0.0, 0.0714], ["N", 0.1667, 0.3333, 0.0714], ["N", 0.3333, 0.6667, 0.0714], ["N", 0.3333, 0.1667, 0.0714], ["N", 0.5, 0.5, 0.0714], ["N", 0.6667, 0.8333, 0.0714], ["N", 0.5, 0.0, 0.0714], ["N", 0.6667, 0.3333, 0.0714], ["N", 0.8333, 0.6667, 0.0714], ["N", 0.8333, 0.1667, 0.0714], ["Ga", 0.0, 0.5, 0.1146], ["Ga", 0.1667, 0.8333, 0.1146], ["Ga", 0.0, 0.0, 0.1146], ["Ga", 0.1667, 0.3333, 0.1146], ["Ga", 0.3333, 0.6667, 0.1146], ["Ga", 0.3333, 0.1667, 0.1146], ["Ga", 0.5, 0.5, 0.1146], ["Ga", 0.6667, 0.8333, 0.1146], ["Ga", 0.5, 0.0, 0.1146], ["Ga", 0.6667, 0.3333, 0.1146], ["Ga", 0.8333, 0.6667, 0.1146], ["Ga", 0.8333, 0.1667, 0.1146], ["N", 0.1667, 0.6667, 0.1287], ["N", 0.3333, 1.0, 0.1287], ["N", 0.1667, 0.1667, 0.1287], ["N", 0.3333, 0.5, 0.1287], ["N", 0.5, 0.8333, 0.1287], ["N", 0.5, 0.3333, 0.1287], ["N", 0.6667, 0.6667, 0.1287], ["N", 0.8333, 1.0, 0.1287], ["N", 0.6667, 0.1667, 0.1287], ["N", 0.8333, 0.5, 0.1287], ["N", 0.0, 0.8333, 0.1287], ["N", 1.0, 0.3333, 0.1287], ["Ga", 0.1667, 0.6667, 0.1719], ["Ga", 0.3333, 1.0, 0.1719], ["Ga", 0.1667, 0.1667, 0.1719], ["Ga", 0.3333, 0.5, 0.1719], ["Ga", 0.5, 0.8333, 0.1719], ["Ga", 0.5, 0.3333, 0.1719], ["Ga", 0.6667, 0.6667, 0.1719], ["Ga", 0.8333, 1.0, 0.1719], ["Ga", 0.6667, 0.1667, 0.1719], ["Ga", 0.8333, 0.5, 0.1719], ["Ga", 0.0, 0.8333, 0.1719], ["Ga", 1.0, 0.3333, 0.1719], ["N", 0.0, 0.5, 0.186], ["N", 0.1667, 0.8333, 0.186], ["N", 0.0, 0.0, 0.186], ["N", 0.1667, 0.3333, 0.186], ["N", 0.3333, 0.6667, 0.186], ["N", 0.3333, 0.1667, 0.186], ["N", 0.5, 0.5, 0.186], ["N", 0.6667, 0.8333, 0.186], ["N", 0.5, 0.0, 0.186], ["N", 0.6667, 0.3333, 0.186], ["N", 0.8333, 0.6667, 0.186], ["N", 0.8333, 0.1667, 0.186], ["Ga", 0.0, 0.5, 0.2292], ["Ga", 0.1667, 0.8333, 0.2292], ["Ga", 0.0, 0.0, 0.2292], ["Ga", 0.1667, 0.3333, 0.2292], ["Ga", 0.3333, 0.6667, 0.2292], ["Ga", 0.3333, 0.1667, 0.2292], ["Ga", 0.5, 0.5, 0.2292], ["Ga", 0.6667, 0.8333, 0.2292], ["Ga", 0.5, 0.0, 0.2292], ["Ga", 0.6667, 0.3333, 0.2292], ["Ga", 0.8333, 0.6667, 0.2292], ["Ga", 0.8333, 0.1667, 0.2292], ["N", 0.1667, 0.6667, 0.2433], ["N", 0.3333, 1.0, 0.2433], ["N", 0.1667, 0.1667, 0.2433], ["N", 0.3333, 0.5, 0.2433], ["N", 0.5, 0.8333, 0.2433], ["N", 0.5, 0.3333, 0.2433], ["N", 0.6667, 0.6667, 0.2433], ["N", 0.8333, 1.0, 0.2433], ["N", 0.6667, 0.1667, 0.2433], ["N", 0.8333, 0.5, 0.2433], ["N", 0.0, 0.8333, 0.2433], ["N", 1.0, 0.3333, 0.2433], ["H", 0.3333, 1.0, 0.2658], ["H", 0.1667, 0.1667, 0.2658], ["H", 0.3333, 0.5, 0.2658], ["H", 0.5, 0.8333, 0.2658], ["H", 0.6667, 0.6667, 0.2658], ["H", 0.6667, 0.1667, 0.2658], ["H", 0.8333, 0.5, 0.2658], ["H", 0.0, 0.8333, 0.2658], ["H", 1.0, 0.3333, 0.2658], ["O", 0.4471, 0.2503, 0.8538], ["Zr", 0.6138, 0.2463, 0.8741], ["Y", 0.7983, 0.9214, 0.6757], ["O", 0.7049, 0.6828, 0.904], ["Zr", 0.1128, 0.8815, 0.8123], ["O", 0.2159, 0.8554, 0.7753], ["O", 0.73, 0.3621, 0.9591], ["O", 0.1443, 0.3244, 0.6608], ["O", 0.4121, 0.8077, 0.727], ["O", 0.2473, 0.739, 0.9014], ["O", 0.0534, 0.3678, 0.907], ["O", 0.4855, 0.1493, 0.7098], ["O", 0.7393, 0.5182, 0.7846], ["O", 0.9539, 0.5693, 0.916], ["O", 0.2324, 0.5475, 0.7199], ["Zr", 0.2012, 0.4177, 0.8703], ["O", 0.0456, 0.637, 0.7176], ["N", 0.0397, 0.9579, 0.7752], ["Y", 0.3608, 0.3326, 0.9334], ["O", 0.6778, 0.8464, 0.9574], ["O", 0.013, 0.0142, 0.6572], ["N", 0.6925, 0.0992, 0.7248], ["O", 0.2562, 0.208, 0.7254], ["Zr", 0.0296, 0.1786, 0.93], ["Y", 0.4972, 0.3558, 0.6907], ["O", 0.4717, 0.51, 0.7218], ["N", 0.8188, 0.0314, 0.7704], ["Zr", 0.6044, 0.9107, 0.7448], ["Y", 0.2409, 0.072, 0.8714], ["Y", 0.0513, 0.7011, 0.8745], ["O", 0.4337, 0.4479, 0.7804], ["O", 0.0114, 0.6089, 0.8269], ["Y", 0.4082, 0.8603, 0.8657], ["O", 0.8916, 0.3721, 0.7141], ["O", 0.0986, 0.8941, 0.9024], ["Zr", 0.1578, 0.6486, 0.9398], ["O", 0.3429, 0.1583, 0.9593], ["Y", 0.258, 0.4018, 0.7469], ["O", 0.4246, 0.0457, 0.8915], ["Zr", 0.216, 0.7065, 0.7463], ["O", 0.3336, 0.6616, 0.9583], ["Y", 0.5332, 0.4794, 0.8706], ["O", 0.1715, 0.8114, 0.9611], ["O", 0.0215, 0.0243, 0.9587], ["Zr", 0.8937, 0.2222, 0.7455], ["Y", 0.4598, 0.6254, 0.8118], ["O", 0.0278, 0.4853, 0.9644], ["Zr", 0.0885, 0.4528, 0.6861], ["O", 0.056, 0.269, 0.7144], ["Zr", 0.5849, 0.1876, 0.75], ["O", 0.844, 0.6839, 0.9614], ["O", 0.4758, 0.5004, 0.6613], ["Zr", 0.8629, 0.8803, 0.7507], ["O", 0.0596, 0.3358, 0.8364], ["O", 0.1707, 0.8429, 0.6591], ["O", 0.5271, 0.5145, 0.9575], ["O", 0.6466, 0.3959, 0.7327], ["Y", 0.6822, 0.0184, 0.9286], ["O", 0.4037, 0.1591, 0.7713], ["O", 0.1926, 0.2224, 0.8974], ["O", 0.6355, 0.7379, 0.771], ["Zr", 0.1059, 0.507, 0.8096], ["Y", 0.7179, 0.517, 0.9309], ["O", 0.6089, 0.113, 0.8419], ["Y", 0.4541, 0.659, 0.689], ["O", 0.9417, 0.7929, 0.8423], ["O", 0.2815, 0.6076, 0.7817], ["O", 0.6433, 0.343, 0.6601], ["O", 0.509, 0.0209, 0.6589], ["Y", 0.713, 0.2136, 0.6816], ["O", 0.8298, 0.6796, 0.7367], ["Zr", 0.2201, 0.0304, 0.7498], ["O", 0.7849, 0.301, 0.7678], ["Y", 0.5118, 0.6828, 0.9297], ["O", 0.6011, 0.8018, 0.6561], ["N", 0.1816, 0.0878, 0.8246], ["O", 0.8243, 0.1286, 0.6594], ["O", 0.3484, 0.4217, 0.8403], ["Zr", 0.8827, 0.3552, 0.9323], ["Y", 0.7396, 0.8413, 0.8642], ["Zr", 0.8684, 0.5057, 0.7446], ["O", 0.57, 0.8487, 0.8946], ["O", 0.5065, 0.9944, 0.9574], ["Y", 0.913, 0.8495, 0.9295], ["O", 0.07, 0.3138, 0.777], ["Y", 0.385, 0.2692, 0.8111], ["O", 0.5367, 0.3425, 0.9083], ["Zr", 0.1326, 0.1634, 0.6861], ["O", 0.9599, 0.4667, 0.6583], ["O", 0.9814, 0.9657, 0.7129], ["Zr", 0.7949, 0.5875, 0.8271], ["Zr", 0.3443, 0.0065, 0.6796], ["O", 0.0321, 0.554, 0.7708], ["O", 0.215, 0.911, 0.7164], ["O", 0.7314, 0.2164, 0.9049], ["Zr", 0.6692, 0.0237, 0.813], ["O", 0.8745, 0.0065, 0.9066], ["N", 0.6454, 0.6417, 0.8369], ["Zr", 0.6141, 0.5555, 0.7549], ["O", 0.5495, 0.0123, 0.7771], ["O", 0.8332, 0.7267, 0.6603], ["Y", 0.9989, 0.7754, 0.6912], ["O", 0.2293, 0.8776, 0.8475], ["O", 0.5444, 0.8396, 0.8306], ["Y", 0.0102, 0.1293, 0.8068], ["O", 0.6858, 0.8263, 0.716], ["N", 0.31, 0.1641, 0.6648], ["O", 0.2701, 0.6155, 0.6615], ["N", 0.8702, 0.1861, 0.9549], ["O", 0.1845, 0.3164, 0.9591], ["N", 0.7365, 0.4535, 0.8615], ["Y", 0.3319, 0.9891, 0.9349], ["O", 0.3788, 0.5067, 0.8997], ["O", 0.8297, 0.0243, 0.8348], ["O", 0.252, 0.6011, 0.8467]]}, "definitions": "The barrier for holes is the channel's valence edge less the insulator's, and that for electrons is the insulator's conduction edge less the channel's. By our own rule, the glass's valence edge passes over one filled level for every 20 anions, which in oxides usually puts it 0.2 to 0.7 eV under the highest, and with nitrogen can put it further. Its conduction edge passes over up to as many empty levels that are spread over fewer than ten atoms.", "run_times": ["r²SCAN and HSE06 on the channel's crystal (4 atoms): 11 s on 16 vCPUs (Intel Xeon).", "melt, quench and vibrations of the glass with PET-MAD, 6 runs (96 atoms): 1,442 to 2,959 s each on 4 vCPUs (AMD EPYC).", "r²SCAN relaxation of the glass in the DFT code, 6 runs (96 atoms): 143 to 380 s each on 16 vCPUs (AMD EPYC, Intel Xeon).", "levels of the glass in the DFT code, once with HSE06 and twice with dielectric-dependent PBE0, 6 runs (96 atoms): 178 to 672 s each on 16 vCPUs (AMD EPYC, Intel Xeon).", "melt and quench of the insulator on the channel with PET-MAD, 10 runs (283 atoms): 654 to 1,534 s each on 16 vCPUs (AMD EPYC, Intel Xeon).", "r²SCAN relaxation of the stack in the DFT code, 10 runs (373 atoms): 397 to 1,052 s each on 16 vCPUs (AMD EPYC, Intel Xeon)."]}